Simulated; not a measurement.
{"formula": "ScAl8", "space_group": "I4/mmm", "property": "Bader charges", "method": {"name": "r²SCAN, with Bader's analysis of the density", "program": "our DFT code", "known_error": "In our tests on over 100 crystals, our DFT code's and VASP's mean charges of an element differed by 0.01 e in the median, and by about 0.3 e at most, in perchlorates, where our DFT code's match a calculation with all the electrons."}, "notes": ["Sites are numbered by element in the order of the structure's list, and are given only where an element's atoms differ by 0.05 e or more.", "A Bader charge is not an oxidation state: in a salt it's usually smaller, and in an alloy it also counts how the atoms share the space.", "Our own script averages the atoms' charges, and gives any maximum of the density on a bond between two like atoms of a non-metal or metalloid to those atoms.", "Electrons between the atoms, as in an electride, count as an atom's unless the density has a maximum there."], "structure": {"cell": {"a": 8.638, "c": 4.037}, "sites": [["Sc", "2a", 0, 0, 0], ["Al", "8h", 0.3293, 0.3293, 0], ["Al", "8i", 0.3375, 0, 0]], "relaxed_in": "r²SCAN", "starting_structure": "a calculated one from the Alexandria database"}, "values": {"mean_charges_e": {"Sc": 1.27, "Al": -0.16}, "charges_of_unlike_sites_e": {"Al1": -0.09, "Al2": -0.23}, "mean_basin_volumes_Å3": {"Sc": 11.7, "Al": 17.4}}, "ground_state": {"method": "r²SCAN", "program": "our DFT code", "energy_above_hull_meV_per_atom": 100, "magnetic_order": "none"}, "run_times": {"this_property": ["Our DFT code, r²SCAN single point with Bader charges (9 atoms, 648 k-points): 9 s on 4 vCPUs (AMD EPYC)."]}}